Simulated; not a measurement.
{"formula": "CaCe3P4", "space_group": "Cmmm", "property": "optical response and colour of a metal", "method": {"name": "r²SCAN", "program": "dft", "known_error": "In our tests on 21 metals, its reflectance near 633 nm missed the measured one by 4 percentage points in the median, but by 19 to 28 in copper, TiN and AuAl₂, and in an earlier test by 38 in VN."}, "notes": ["The spectrum is that of independent particles, without local fields or spin–orbit coupling. The free electrons' damping isn't calculated, but taken as 0.1 eV. The transitions between bands are smeared by 0.1 eV, and their lifetimes, which would smooth peaks and dips, are left out.", "A reflectance is a flat surface's at normal incidence, and the colour is that of its mirror reflection in daylight. They and ε are means over polarisations. The film is free-standing and has that mean ε, and the sunlight is AM1.5G. The sphere is far smaller than the wavelength, and a value for a range is a mean over photon energy.", "These are the figures of the magnetic order that is given, and can change much with that order. The plasma energy and colour can be far off if the moments are false. Correlation, which makes the electrons of a narrow f band heavier, is left out, so the real plasma energies are probably lower. r²SCAN misplaces the f levels of Ce, so the transitions from or to them are unreliable.", "The lowest plasmon is taken as the first energy at which ε₁ rises through zero with an ε₂ under 2, or under 5 if that zero is sharp. The strongest peak of energy loss can lie far higher. Over 8 eV ε₁ often grazes zero, so the plasmon can be many eV wide, and another zero could have counted. Its energy hasn't been tested against measurement.", "The remaining notes are on the crystal's structure and ground state.", "r²SCAN leaves the 4f electron of trivalent Ce at the Fermi level, which can make an insulator a metal. A partly filled 4f shell has several states in r²SCAN, and a calculation can end in one that is up to 0.1 eV per atom above the lowest.", "r²SCAN can give a metal moments that are too large, or that the real one lacks, and can choose the wrong order."], "caution": "The crystal's structure or ground state is in some doubt; see the notes after the results.", "values": {"unscreened_plasma_energy_of_free_electrons_eV": 0.68, "least_unscreened_plasma_energy_over_polarisations_eV": 0.58, "polarisation_of_plasmon_and_onset": "along c", "lowest_plasmon_eV": 10.96, "interband_onset_eV": null, "reflectance_percent": {"450 nm": 37, "550 nm": 38, "633 nm": 41, "650 nm": 40}, "permittivity_at_633_nm": {"ε1": 11, "ε2": 12}, "interband_ε2": {"0.5 eV": 2.9, "0.75 eV": 2.6, "1 eV": 6.2, "1.25 eV": 8.0, "1.5 eV": 8.3, "2 eV": 13, "3 eV": 9.5, "5 eV": 8.4}, "colour_CIELAB": {"L*": 69, "a*": 2, "b*": 2, "C*": 3}, "sunlight_absorbed_by_an_opaque_piece_percent": 62, "daylight_through_a_10_nm_film_percent": 35, "width_of_hyperbolic_range_eV": 0.0, "absorption_of_a_small_sphere_in_water_um2_per_um3": {"400 to 700 nm": 13, "700 to 1350 nm": 3.1}, "mean_interband_ε2_from_800_to_2500_nm": 5.7}, "structure": {"cell": {"a": 8.321, "b": 11.75, "c": 4.171}, "sites": [["Ca", "2a", 0, 0, 0], ["Ce", "2b", 0.5, 0, 0], ["Ce", "4f", 0.25, 0.25, 0.5], ["P", "4h", 0.2587, 0, 0.5], ["P", "4i", 0, 0.2532, 0]], "relaxed_in": "r²SCAN", "starting_structure": "a calculated one from the Alexandria database"}, "ground_state": {"method": "r²SCAN", "program": "dft", "energy_above_hull_meV_per_atom": 5, "magnetic_order": "ferromagnetic", "kind_of_order_is_decided_in_this_method": false}, "notes_on_the_results": {"notes": ["The free electrons' plasma energy is 0.68 eV (0.7 along a, 0.6 along b and 0.8 along c). The plasmon is given for light polarised along c, where the crystal conducts best. That polarisation's ε₁ first rises through zero at 0.21 eV, but with an ε₂ of 17 that is too damped to count as a plasmon. The lowest zero that is sharp, or has little loss, is the plasmon at 10.96 eV.", "Up to 8 eV, the mean ε₂ of the transitions between bands has local peaks of 13 at 2.0 eV and 8.4 at 5.1 eV. For light polarised along c, the ε₂ of the transitions between bands is already over 1 at 0.3 eV, the lowest energy that is looked at, so no onset is given. A clear window, in which it stays under 1 just above the plasmon, is looked for only where the plasmon lies under 5 eV.", "At 633 nm, depending on the polarisation, it reflects 40% along a, 39% along b and 43% along c, a contrast of 3 points by the unrounded values.", "Between 0.5 and 5 eV, a small sphere of it in water absorbs with its most prominent peak at 3.80 eV, where its cross-section for each volume is 32 μm² per μm³ and ε is 2.2 + 6.5i for the polarisation that absorbs most. The sphere's plasmon needs ε₁ near −3.5 and a small ε₂.", "From 6.50 eV to 6.69 eV, ε₁ is negative for one polarisation and positive for another. But to count as hyperbolic it has to be larger in size than ε₂ in both, and no such range is 0.05 eV wide. Within that stretch it comes nearest at 6.55 eV, where ε is 0.39 + 8.0i along a, 0.11 + 6.8i along b and −0.47 + 8.6i along c.", "The remaining notes are on the crystal's structure and ground state.", "The magnetic order is undecided, since the lowest states are too close to rank with confidence."]}, "run_times": {"this_property": ["r²SCAN single point with independent-particle optics (8 atoms, 432 k-points, 98 empty bands, k·p interpolation between the k-points, spin-polarised): 16 min on 16 vCPUs (Intel Xeon)."]}}